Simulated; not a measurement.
{"formula": "Ag2V4O11", "space_group": "C2/m", "property": "point defect", "of": {"defect": "Ag vacancy"}, "method": {"name": "HSE06 supercell at one k-point, with the atoms held where r²SCAN left them after a search in PBEsol, and corrected for its size", "program": "VASP 6.6.1, with our DFT code for the band gap and the permittivities, and pydefect 0.10.1 for the correction", "known_error": "This sort of defect wasn't checked systematically, but donors' levels deeper than 0.1 eV were 0.3 eV from measured ones on average, and anion vacancies' 0.5 eV; it binds localised holes less deeply than our study in r²SCAN, by up to 2 eV in the widest gaps."}, "notes": ["Charges from +1 to −1 were calculated, in a supercell of 102 atoms whose images lie 10.1 Å apart. There, at one mean-value k-point, away from Γ, VASP relaxed nine defect structures with PBEsol, and then, with r²SCAN, the best at each charge that the defect held. A relaxation stops, often at its first step in the second functional, once it is predicted to gain under 4 meV more in the first or 8 meV in the second, and that gain is counted. One that runs out of steps may have up to 50 meV left. The size correction (after Kumagai and Oba) uses a static permittivity of 10 to 51 by axis.", "The remaining notes are on the crystal's structure and ground state.", "r²SCAN puts Cu's and Ag's filled d levels too high, so such a compound's gap is typically 0.8 to 1.5 eV too narrow, and can close."], "caution": "Some of these results are doubtful; see the notes after them.", "structure": {"cell": {"a": 15.271, "b": 3.542, "c": 9.449, "beta": 127.24}, "sites": [["Ag", "4i", 0.1172, 0, 0.7261], ["V", "4i", 0.1461, 0, 0.15], ["V", "4i", 0.3663, 0, 0.5776], ["O", "2a", 0, 0, 0], ["O", "4i", 0.1652, 0, 0.4092], ["O", "4i", 0.1782, 0, 0.0172], ["O", "4i", 0.3187, 0, 0.3584], ["O", "4i", 0.3465, 0, 0.7819], ["O", "4i", 0.5005, 0, 0.3119]], "relaxed_in": "r²SCAN", "starting_structure": "a measured one from the Crystallography Open Database"}, "values": {"stable_charges": null, "transition_levels": null}, "ground_state": {"method": "r²SCAN", "program": "our DFT code", "energy_above_hull_meV_per_atom": 4, "magnetic_order": "none"}, "notes_on_the_results": {"notes": ["VASP then ran HSE06 on three of the defect's structures and on the perfect cell, with the atoms held. Those are the states that were stable in r²SCAN or might become so, and the hybrid hasn't tested any other charge. The valence-band top is the perfect cell's highest level, moved by r²SCAN's step from its k-point to the true top, and the gap of 1.9 eV is HSE06's by our DFT code.", "Its levels in HSE06 aren't settled, since not every run finished soundly.", "Counting from the valence-band top, the study from r²SCAN's energies, in the same gap, has (0/−1) at 0.54 eV. That study's energy at a charge of 0 isn't plain r²SCAN's, whose self-interaction tends to spread a carrier. The trapped hole's energy is taken from its orbital, as calculated in the same structure without that carrier.", "These further numbers aren't settled. By HSE06's own states, at 0 and −1, (0/−1) lies 0.44 eV above the valence-band top."]}, "run_times": {"this_property": ["Our DFT code, r²SCAN single point (17 atoms, 48 k-points): 9 s on 4 vCPUs (AMD EPYC).", "Our DFT code, HSE06 single point with band energies (17 atoms, 81 k-points, bands at 8 k-points): 3.9 min on 16 vCPUs (AMD EPYC).", "Our DFT code, r²SCAN single point with band energies (17 atoms, 108 k-points, bands at 4 k-points): 21 s on 4 vCPUs (AMD EPYC).", "Our DFT code, r²SCAN DFPT Γ-point phonons, permittivity and Born charges with their ground state (17 atoms, 120 k-points, further k-points of its own for the field's response): 73 s on 16 vCPUs (AMD EPYC).", "pydefect, finite-size charge corrections, 16 runs: 2 to 4 s each on 4 vCPUs (AMD EPYC), summing to 42 s.", "Its runs, timed or not, include those on the perfect crystal, and the semilocal search for the defect's structures."]}}